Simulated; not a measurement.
{"formula": "HfZrO4", "space_group": "P2_1", "property": "a dopant's or impurity's charge states, levels and formation energy", "of": {"defect": "Li on Hf's site"}, "series": ["Guests on Hf's site in HfZrO4 (P2_1)", "Li on Hf's site in different crystals"], "results": {"r²SCAN": {"method": {"name": "r²SCAN supercell at one k-point, searched from several starting structures in PBEsol, corrected for its size, and set against HSE06's band edges, with the energies of the states that are stable or nearly so from a larger supercell of 192 atoms", "program": "VASP 6.6.1 for the supercells and the alignment of the band edges, and our DFT code for the host's permittivities, gap in HSE06 and competing phases, with our own scripts for the search, the relaxations and the size correction", "known_error": "As it's run here, against 16 measured levels of s and p elements on a site (12 in Si or Ge), this method was 0.09 eV off on average, or 7% of the gap (34% at worst), where guessing mid-gap is 31% off. That passed our mark. It gave no value for 2 more. The tests of the method as it's run here weren't blind: the calculation, and our rules for which values count, were refined after results on those cases had been seen, though nothing was fitted to them. Formation energies were checked only for 8 interstitial 3d metals in Si, and were 0.43 eV (16%) from measured ones on average, and mostly too low.", "formation_energies": "They are VASP's, all lowered by 0.16 eV, which is our DFT code's difference from it on single points at a charge of −3, each with its own elements. That is because VASP's PAW files here are lighter. At a charge of +2 the shifted energy still lies about 0.19 eV above our DFT code's."}, "values": {"host_band_gap_in_HSE06_eV": 5.71, "stable_charges": [1, 0, -1, -3], "further_charges_may_be_stable": true, "transition_levels": [{"charges": "+1/0", "above_valence_band_eV": 0.87, "below_conduction_band_eV": 4.84}, {"charges": "0/-1", "above_valence_band_eV": 1.07, "below_conduction_band_eV": 4.64}, {"charges": "-1/-3", "above_valence_band_eV": 1.6, "below_conduction_band_eV": 4.11}], "formation_energy_with_fermi_level_at_valence_band_top_eV": {"+1": 3.71, "0": 4.58, "-1": 5.65, "-2": 7.47, "-3": 8.85}, "formation_energy_with_fermi_level_in_mid_gap_eV": 0.29, "growth_for_these_energies": {"favours_the_defect": "most", "chemical_potentials_from_elements_at_0_K_eV": {"Li": -2.77, "Hf": -9.21}, "in_equilibrium_with": ["the phases into which the crystal would decompose, in its place", "O₂ gas at 1000 K and 1 bar", "solid Li₂HfO₃ from the Materials Project", "solid HfO₂ from the Materials Project"]}, "unpaired_electrons": {"+1": 0, "0": 1, "-1": 0, "-3": 0}, "capture_of_a_carrier": {"charge_before": -1, "captures": "electron", "zero_phonon_line_eV": 3.88, "relaxation_energy_eV": 3.58, "mean_phonon_energy_meV": null, "huang_rhys_factor": null, "classical_barrier_to_nonradiative_capture_eV": 0.01, "emission_peak_if_radiative_eV": null, "emission_width_at_300_K_eV": null}}, "bader_charges": {"method": "Bader's partition of r²SCAN's density in our DFT code, on VASP's structures and spins, in units of e. They are usually much smaller than formal charges.", "by_the_cell's_charge": {"+2": {"guest": 0.9, "atom_that_it_replaces": 2.74, "nearest_neighbours": [{"element": "O", "count": 6, "mean_charge": -0.98, "in_the_perfect_crystal": -1.36}]}, "+1": {"guest": 0.91, "atom_that_it_replaces": 2.74, "nearest_neighbours": [{"element": "O", "count": 6, "mean_charge": -1.05, "in_the_perfect_crystal": -1.36}]}, "0": {"guest": 0.91, "atom_that_it_replaces": 2.74, "nearest_neighbours": [{"element": "O", "count": 5, "mean_charge": -1.02, "in_the_perfect_crystal": -1.36}]}, "−1": {"guest": 0.91, "atom_that_it_replaces": 2.74, "nearest_neighbours": [{"element": "O", "count": 5, "mean_charge": -1.11, "in_the_perfect_crystal": -1.36}]}, "−3": {"guest": 0.92, "atom_that_it_replaces": 2.74, "nearest_neighbours": [{"element": "O", "count": 5, "mean_charge": -1.34, "in_the_perfect_crystal": -1.36}]}}}, "second_code": {"method": "Our DFT code repeated the stable states in r²SCAN as single points on VASP's structures and spins, with its own PAW files and its own energies of the elements. It then searched each for a lower electronic state, with the spin free and the atoms held. The structures, the band edges, any change in a larger supercell and any hydrogen-like estimate are taken from the first calculation, so those aren't checked.", "levels_above_valence_band": {"(+1/0)": {"VASP_eV": 0.87, "dft_eV": 0.91, "difference_as_percent_of_the_gap": 0.8}, "(0/−1)": {"VASP_eV": 1.07, "dft_eV": 1.1, "difference_as_percent_of_the_gap": 0.6}, "(−1/−3)": {"VASP_eV": 1.6, "dft_eV": 1.62, "difference_as_percent_of_the_gap": 0.3}}, "formation_energy_from_the_elements_in_mid_gap": {"VASP_eV": 6.89, "dft_eV": 6.73, "difference_as_percent": -2.3}, "search_by_charge": {"+2": "It found no state more than 0.05 eV lower.", "+1": "It found no state more than 0.05 eV lower.", "0": "It found no state more than 0.05 eV lower.", "−1": "It found no state more than 0.05 eV lower.", "−3": "It found no state more than 0.05 eV lower."}}, "g0w0": {"method": "Our DFT code ran G₀W₀ from r²SCAN, without spin–orbit coupling, on the host's own cell, with a k-mesh of 3×3×3, and on the defect's closed shells, with the supercell's 96 sites and one k-point. A closed shell's quasiparticle gives the level with the atoms held, and our own code corrects that for the cell's size, taking its charge as a point. VASP's energy of the relaxation that follows is added where an electron leaves, and subtracted where one arrives. A level that takes several electrons at once is the mean of its steps. These levels weren't converged in the cell's size or checked against measurements, and a d or f level can depend strongly on the functional from which G₀W₀ starts.", "host's_gap_eV": 6.01, "levels": {"(+1/0)": {"r²SCAN's_level_as_percent_of_HSE06's_gap": 15, "G₀W₀'s_level_above_its_valence_band_eV": 1.2, "as_percent_of_its_gap": 20, "steps": [{"from_charge": 1, "to_charge": 0, "G₀W₀'s_level_with_the_atoms_held_eV": 4.56, "r²SCAN's_relaxation_energy_eV": 3.35, "change_in_a_larger_supercell_eV": -0.02}]}, "(0/−1)": {"r²SCAN's_level_as_percent_of_HSE06's_gap": 19, "doubt": "Our DFT code warned of this quasiparticle, or it mixes several of r²SCAN's orbitals.", "as_percent_of_its_gap": 11, "steps": [{"from_charge": -1, "to_charge": 0, "G₀W₀'s_level_with_the_atoms_held_eV": 0.15, "change_in_a_larger_supercell_eV": 0.04}]}, "(−1/−3)": {"r²SCAN's_level_as_percent_of_HSE06's_gap": 28, "G₀W₀'s_level_above_its_valence_band_eV": 1.66, "as_percent_of_its_gap": 28, "steps": [{"from_charge": -1, "to_charge": -2, "G₀W₀'s_level_with_the_atoms_held_eV": 5.79, "r²SCAN's_relaxation_energy_eV": 3.58, "change_in_a_larger_supercell_eV": 0.05}, {"from_charge": -3, "to_charge": -2, "G₀W₀'s_level_with_the_atoms_held_eV": 0.5, "r²SCAN's_relaxation_energy_eV": 0.59, "change_in_a_larger_supercell_eV": -0.02}]}}}}, "HSE06": {"method": {"name": "HSE06 supercell at one k-point, with the atoms relaxed from where r²SCAN left them after a search in PBEsol, and also from where the other hybrid did, and corrected for its size, with r²SCAN's changes of energy in a larger supercell of 192 atoms", "program": "Our DFT code, after the semilocal runs in VASP 6.6.1, with our own scripts for the search, the relaxations and the size correction", "known_error": "As it's run here, against 18 measured levels of s and p elements on a site (13 in Si or Ge), this method was 0.08 eV off on average, or 9% of the gap (36% at worst), and mostly too high, where guessing mid-gap is 32% off. That passed our mark. The tests of the method as it's run here weren't blind: the calculation, and our rules for which values count, were refined after results on those cases had been seen, though nothing was fitted to them."}, "values": {"host_band_gap_eV": 5.74, "stable_charges": [1, 0, -1, -3], "further_charges_may_be_stable": true, "transition_levels": [{"charges": "+1/0", "above_valence_band_eV": 1.04, "below_conduction_band_eV": 4.7}, {"charges": "0/-1", "above_valence_band_eV": 1.19, "below_conduction_band_eV": 4.55}, {"charges": "-1/-3", "above_valence_band_eV": 1.72, "below_conduction_band_eV": 4.01}]}}, "DD-RSH-CAM": {"method": {"name": "DD-RSH-CAM supercell at one k-point, with the atoms relaxed from where r²SCAN left them after a search in PBEsol, and corrected for its size, with r²SCAN's changes of energy in a larger supercell of 192 atoms", "program": "Our DFT code, after the semilocal runs in VASP 6.6.1, with our own scripts for the search, the relaxations and the size correction", "known_error": "As it's run here, against 16 measured levels of s and p elements on a site (13 in Si or Ge), this method was 0.10 eV off on average, or 10% of the gap (42% at worst), and mostly too high, where guessing mid-gap is 31% off. That passed our mark. It gave no value for 2 more. The tests of the method as it's run here weren't blind: the calculation, and our rules for which values count, were refined after results on those cases had been seen, though nothing was fitted to them."}, "values": {"host_band_gap_eV": 6.72, "stable_charges": [1, 0, -1, -3], "further_charges_may_be_stable": true, "transition_levels": [{"charges": "+1/0", "above_valence_band_eV": 1.58, "below_conduction_band_eV": 5.14}, {"charges": "0/-1", "above_valence_band_eV": 1.93, "below_conduction_band_eV": 4.79}, {"charges": "-1/-3", "above_valence_band_eV": 2.43, "below_conduction_band_eV": 4.29}]}}}, "formation_energy_from_the_elements_in_mid_gap": {"about": "The guest comes from its element at 0 K, and any atom that it replaces returns to its own, so no compound limits their chemical potentials. The Fermi level is in the middle of HSE06's gap, and each method has its own lowest charge there. The elements have r²SCAN's structures and magnetic orders in each method, but for weak moments and moves worth under 0.05 eV, and any change that r²SCAN found in a larger supercell is added in each. Unless it's noted otherwise, the r²SCAN and rev-vdW-DF2 values are VASP's, shifted by our DFT code's difference from it on single points in r²SCAN. The HSE06 value comes from the same code and supercells as its levels, with no dispersion forces. The rev-vdW-DF2 value comes from single points in VASP on r²SCAN's structures and spins, at each charge within 0.5 eV of the lowest in r²SCAN. HSE06's and rev-vdW-DF2's formation energies haven't been checked against measurements. HSE06's value rests on elemental Hf, and a hybrid is poorly suited to a metal with partly filled d bands.", "r²SCAN": {"program": "VASP, shifted towards our DFT code", "charge": -3, "energy_eV": 6.73}, "HSE06": {"program": "our DFT code", "charge": -3, "energy_eV": 6.73, "by_charge_with_fermi_level_at_valence_band_top_eV": {"+1": 9.66, "0": 10.7, "−1": 11.89, "−3": 15.33}}, "rev-vdW-DF2": {"program": "VASP, shifted towards our DFT code", "charge": -3, "energy_eV": 6.09}, "agreement": {"on_the_sign": "they agree", "spread_as_percent_of_the_mean_size": 10}}, "explaining_quantities": {"about": "These are for the first supercell, and the charges that came out stable, except those whose energy is only an estimate. Each functional relaxes from the last one's structure, and stops once it's predicted to gain under 8 meV more (16 in r²SCAN, after its first step), so distances may be a few hundredths of an Å off its own minimum, or still the last one's. One k-point can split bonds that should be equal, by as much as 6% for a soft centre in a narrow gap, and so a splitting of that size doesn't show a real distortion. A guest's move off its site may be false too. Orbitals are Kohn–Sham ones at the supercell's one k-point, which misses the band edges, and count from that functional's own valence-band top with no correction for the cell's charge, so they aren't transition levels. The nearest atoms needn't all be bonded.", "host_band_edges_on_r²SCAN's_structure_with_the_mean_potentials_aligned": {"r²SCAN": {"valence_band_top_eV": 0.0, "conduction_band_bottom_eV": 4.57}, "HSE06": {"valence_band_top_eV": -0.73, "conduction_band_bottom_eV": 4.98}}, "host_static_permittivity_in_r²SCAN_principal_values": [20.5, 24.6, 25.8], "r²SCAN": {"moments_and_shares": "within VASP's atomic spheres", "nearest_atoms_of_the_replaced_atom_Å": {"O": [2.03, 2.11, 2.13, 2.13, 2.14, 2.23, 2.25]}, "by_charge": {"+2": {"is_settled": false, "nearest_atoms_Å": {"O": [1.91, 1.97, 2.02, 2.11, 2.12, 2.14, 2.5]}, "guest_off_its_site_Å": 0.65, "largest_move_of_a_host_atom_Å": 1.46, "the_cell's_moment_μB": 1, "moment_on_the_guest_μB": 0.0, "highest_filled_orbital": {"eV": -0.04, "percent_on_the_guest": 0}, "lowest_empty_orbital": {"eV": 0.12, "percent_on_the_guest": 0}}, "+1": {"no_atom_moved_in_this_functional": true, "nearest_atoms_Å": {"O": [1.92, 2.04, 2.06, 2.09, 2.09, 2.24, 2.5]}, "guest_off_its_site_Å": 0.52, "largest_move_of_a_host_atom_Å": 1.39, "the_cell's_moment_μB": 0, "highest_filled_orbital": {"eV": -0.02, "percent_on_the_guest": 0}, "lowest_empty_orbital": {"eV": 2.93, "percent_on_the_guest": 0}}, "0": {"nearest_atoms_Å": {"O": [1.9, 1.97, 2.0, 2.11, 2.31, 2.54, 2.6]}, "guest_off_its_site_Å": 0.43, "largest_move_of_a_host_atom_Å": 1.03, "the_cell's_moment_μB": 1, "moment_on_the_guest_μB": 0.0, "highest_filled_orbital": {"eV": -0.01, "percent_on_the_guest": 0}, "lowest_empty_orbital": {"eV": 0.33, "percent_on_the_guest": 0}}, "-1": {"no_atom_moved_in_this_functional": true, "nearest_atoms_Å": {"O": [1.94, 1.95, 2.05, 2.3, 2.35, 2.4, 2.55]}, "guest_off_its_site_Å": 0.32, "largest_move_of_a_host_atom_Å": 0.94, "the_cell's_moment_μB": 0, "highest_filled_orbital": {"eV": 0.15, "percent_on_the_guest": 0}, "lowest_empty_orbital": {"eV": 3.99, "percent_on_the_guest": 0}}, "-3": {"no_atom_moved_in_this_functional": true, "nearest_atoms_Å": {"O": [2.0, 2.08, 2.13, 2.29, 2.38, 2.67, 2.69]}, "guest_off_its_site_Å": 0.34, "largest_move_of_a_host_atom_Å": 0.24, "the_cell's_moment_μB": 0, "highest_filled_orbital": {"eV": 0.08, "percent_on_the_guest": 0}, "lowest_empty_orbital": {"eV": 4.63, "percent_on_the_guest": 0}}}}, "HSE06": {"moments_and_shares": "Hirshfeld's and Voronoi's, in our DFT code", "nearest_atoms_of_the_replaced_atom_Å": {"O": [2.04, 2.12, 2.14, 2.14, 2.14, 2.23, 2.26]}, "by_charge": {"+2": {"is_settled": false, "nearest_atoms_Å": {"O": [1.88, 1.95, 2.0, 2.07, 2.2, 2.22, 2.55]}, "guest_off_its_site_Å": 0.77, "largest_move_of_a_host_atom_Å": 1.5, "the_cell's_moment_μB": 1, "moment_on_the_guest_μB": 0.0, "highest_filled_orbital": {"eV": -0.05, "percent_on_the_guest": 0}, "lowest_empty_orbital": {"eV": 1.74, "percent_on_the_guest": 1}}, "+1": {"nearest_atoms_Å": {"O": [1.92, 2.03, 2.05, 2.06, 2.09, 2.23, 2.46]}, "guest_off_its_site_Å": 0.53, "largest_move_of_a_host_atom_Å": 1.39, "the_cell's_moment_μB": 0, "highest_filled_orbital": {"eV": 0.12, "percent_on_the_guest": 1}, "lowest_empty_orbital": {"eV": 4.99, "percent_on_the_guest": 0}}, "0": {"nearest_atoms_Å": {"O": [1.86, 1.95, 1.98, 2.08, 2.3, 2.58, 2.65]}, "guest_off_its_site_Å": 0.52, "largest_move_of_a_host_atom_Å": 1.12, "the_cell's_moment_μB": 1, "moment_on_the_guest_μB": 0.01, "highest_filled_orbital": {"eV": -0.02, "percent_on_the_guest": 0}, "lowest_empty_orbital": {"eV": 2.07, "percent_on_the_guest": 0}}, "-1": {"nearest_atoms_Å": {"O": [1.94, 1.94, 2.04, 2.26, 2.35, 2.4, 2.55]}, "guest_off_its_site_Å": 0.33, "largest_move_of_a_host_atom_Å": 0.98, "the_cell's_moment_μB": 0, "highest_filled_orbital": {"eV": 0.15, "percent_on_the_guest": 1}, "lowest_empty_orbital": {"eV": 5.52, "percent_on_the_guest": 0}}, "-3": {"nearest_atoms_Å": {"O": [2.01, 2.07, 2.13, 2.29, 2.39, 2.67, 2.68]}, "guest_off_its_site_Å": 0.34, "largest_move_of_a_host_atom_Å": 0.23, "the_cell's_moment_μB": 0, "highest_filled_orbital": {"eV": -0.01, "percent_on_the_guest": 0}, "lowest_empty_orbital": {"eV": 5.8, "percent_on_the_guest": 0}}}}, "DD-RSH-CAM": {"moments_and_shares": "Hirshfeld's and Voronoi's, in our DFT code", "nearest_atoms_of_the_replaced_atom_Å": {"O": [2.04, 2.11, 2.12, 2.12, 2.15, 2.24, 2.3]}, "by_charge": {"+3": {"is_settled": false, "nearest_atoms_Å": {"O": [1.85, 1.92, 1.96, 1.96, 2.14, 2.38, 2.67]}, "guest_off_its_site_Å": 0.68, "largest_move_of_a_host_atom_Å": 1.45, "the_cell's_moment_μB": 0, "highest_filled_orbital": {"eV": -0.02, "percent_on_the_guest": 0}, "lowest_empty_orbital": {"eV": 3.1, "percent_on_the_guest": 0}}, "+2": {"is_settled": false, "nearest_atoms_Å": {"O": [1.88, 1.96, 2.04, 2.06, 2.22, 2.23, 2.57]}, "guest_off_its_site_Å": 0.79, "largest_move_of_a_host_atom_Å": 1.51, "the_cell's_moment_μB": 1, "moment_on_the_guest_μB": 0.0, "highest_filled_orbital": {"eV": -0.05, "percent_on_the_guest": 0}, "lowest_empty_orbital": {"eV": 3.14, "percent_on_the_guest": 1}}, "+1": {"nearest_atoms_Å": {"O": [1.92, 2.04, 2.06, 2.07, 2.11, 2.25, 2.45]}, "guest_off_its_site_Å": 0.53, "largest_move_of_a_host_atom_Å": 1.39, "the_cell's_moment_μB": 0, "highest_filled_orbital": {"eV": 0.1, "percent_on_the_guest": 1}, "lowest_empty_orbital": {"eV": 6.12, "percent_on_the_guest": 0}}, "0": {"nearest_atoms_Å": {"O": [1.86, 1.94, 1.98, 2.05, 2.36, 2.59, 2.71]}, "guest_off_its_site_Å": 0.55, "largest_move_of_a_host_atom_Å": 1.2, "the_cell's_moment_μB": 1, "moment_on_the_guest_μB": 0.0, "highest_filled_orbital": {"eV": -0.02, "percent_on_the_guest": 0}, "lowest_empty_orbital": {"eV": 3.54, "percent_on_the_guest": 1}}, "-1": {"nearest_atoms_Å": {"O": [1.94, 1.94, 2.05, 2.23, 2.4, 2.42, 2.61]}, "guest_off_its_site_Å": 0.34, "largest_move_of_a_host_atom_Å": 1.04, "the_cell's_moment_μB": 0, "highest_filled_orbital": {"eV": 0.08, "percent_on_the_guest": 0}, "lowest_empty_orbital": {"eV": 6.57, "percent_on_the_guest": 0}}, "-3": {"nearest_atoms_Å": {"O": [2.02, 2.05, 2.14, 2.32, 2.41, 2.68, 2.72]}, "guest_off_its_site_Å": 0.34, "largest_move_of_a_host_atom_Å": 0.23, "the_cell's_moment_μB": 0, "highest_filled_orbital": {"eV": 0.04, "percent_on_the_guest": 0}, "lowest_empty_orbital": {"eV": 6.81, "percent_on_the_guest": 0}}}}}, "structure": {"host": {"relaxed_in": "r²SCAN", "relaxed_by": "our DFT code", "cell": {"a": 5.051, "b": 5.078, "c": 5.266, "beta": 90.03}, "sites": [["Hf", "2a", 0.2324, 0, 0.032], ["Zr", "2a", 0.234, 0.501, 0.4687], ["O", "2a", 0.0368, 0.2497, 0.7328], ["O", "2a", 0.0386, 0.7501, 0.7708], ["O", "2a", 0.428, 0.1385, 0.3663], ["O", "2a", 0.4337, 0.6431, 0.1328]], "starting_structure": "an ordered model of a disordered alloy, made by putting other elements into a structure from the Materials Project or the Crystallography Open Database and relaxing it with the learned potential PET-OMat"}, "defect_in_r²SCAN": {"supercell_vectors_Å": [[-0.005, 0.0, 10.532], [10.099, 0.0, 5.265], [-0.002, 10.155, 5.266]], "the_16_nearest_atoms_from_the_guest_by_charge_Å": {"+2, not settled": [["O", -0.38, -1.36, -1.28], ["O", -0.71, 1.28, 1.33], ["O", -0.47, 1.27, -1.49], ["O", 1.9, -0.31, 0.86], ["O", -0.74, -1.38, 1.43], ["O", 2.08, 0.4, -0.3], ["O", 1.73, -1.68, 0.65], ["O", -2.71, 0.64, -0.66], ["Hf", -1.67, 2.43, -0.14], ["Zr", -1.72, -0.07, -2.48], ["Hf", -1.66, -2.56, -0.17], ["Zr", -1.69, -0.06, 2.76], ["O", 1.63, 3.16, 0.78], ["O", 2.4, -1.96, -1.93], ["Zr", 0.48, 2.61, 2.53], ["Zr", 0.54, -2.61, 2.54]], "+1": [["O", -0.57, -1.37, -1.23], ["O", -0.67, 1.28, -1.44], ["O", 1.99, 0.45, -0.24], ["O", -0.9, 1.28, 1.39], ["O", 1.8, -0.3, 1.03], ["O", -0.93, -1.39, 1.5], ["O", 1.61, -1.75, 0.79], ["O", -2.9, 0.62, -0.58], ["Hf", -1.86, 2.41, -0.07], ["Zr", -1.9, -0.09, -2.41], ["Hf", -1.84, -2.56, -0.09], ["Zr", -1.86, -0.07, 2.82], ["O", 2.22, -1.98, -1.84], ["O", 1.44, 3.16, 0.84], ["O", 1.45, 0.61, -3.22], ["Zr", 0.3, 2.61, 2.58]], "0": [["O", -0.87, -0.88, -1.43], ["O", 1.47, 1.31, 0.11], ["O", -1.26, -0.9, 1.27], ["O", 1.19, -1.64, 0.59], ["O", 1.26, 1.21, 1.51], ["O", -1.33, 1.79, 1.21], ["O", -0.94, 1.78, -1.64], ["Hf", -2.14, -2.08, -0.31], ["O", 1.86, -1.37, -2.02], ["Zr", 0.16, -2.1, 2.27], ["Zr", -2.16, 0.42, -2.6], ["Zr", -2.16, 0.43, 2.6], ["O", -3.21, 1.15, -0.82], ["Zr", 0.12, -2.06, -2.9], ["Hf", 2.85, -2.17, -0.31], ["Hf", -2.15, 2.91, -0.3]], "-1": [["O", -0.84, -1.0, -1.43], ["O", 1.57, 1.16, 0.04], ["O", -1.22, -1.04, 1.28], ["O", 1.22, -1.86, 0.59], ["O", 1.38, 1.15, 1.53], ["O", -1.3, 1.64, 1.18], ["O", -0.95, 1.67, -1.68], ["Hf", -2.11, -2.22, -0.31], ["O", 1.9, -1.52, -2.03], ["Zr", 0.19, -2.26, 2.27], ["Zr", -2.13, 0.29, 2.59], ["Zr", -2.14, 0.28, -2.61], ["O", -3.2, 1.01, -0.83], ["Hf", -2.12, 2.78, -0.31], ["Zr", 0.15, -2.19, -2.91], ["Zr", 0.11, 2.87, 2.27]], "-3": [["O", 1.51, 1.0, -0.85], ["O", 0.83, -1.8, 0.63], ["O", -1.23, -1.04, -1.39], ["O", 0.83, 1.05, 1.86], ["O", -1.65, -1.09, 1.32], ["O", -1.37, 1.63, -1.62], ["O", -1.76, 1.62, 1.24], ["O", 1.51, -1.63, -2.03], ["Zr", -0.23, -2.27, 2.31], ["Hf", -2.52, -2.24, -0.27], ["Hf", 2.48, -2.32, -0.28], ["Zr", 2.43, 0.26, -2.51], ["Zr", -0.23, 2.75, 2.3], ["Zr", 2.43, 0.26, 2.67], ["Zr", -2.56, 0.25, -2.55], ["O", 0.73, 0.93, -3.44]]}}}, "notes": {"on all the methods": ["Charges from +3 to −3 were calculated, in a supercell of 96 atoms whose images lie 10.5 Å apart. There, at one mean-value k-point, away from Γ, VASP relaxed 143 defect structures with PBEsol, and then, with r²SCAN, the best at each charge that the defect held. A relaxation stops, often at its first step in the second functional, once it is predicted to gain under 4 meV more in the first or 8 meV in the second (16 after its first step), and that gain is counted. One that runs out of steps may have up to 50 meV left. The size correction (after Kumagai and Oba) uses a static permittivity of 20 to 26 by axis. Of the structures in PBEsol, 56 began from random distortions, at charges of +2, +1, 0, −1, −2 and −3, and 32 of these came to no usable end. Where PBEsol left other forms near the best there, the lowest few were relaxed in r²SCAN too. Last, four in PBEsol began from the best structure of a nearby charge. That stage found no clearly lower state that is counted. Since the first supercell's size can decide between close structures, one more of them, at a charge of −3, was relaxed in r²SCAN in a larger one too. No clearly lower state came of that.", "This Li has no valence electron left to give once the defect's charge is −3, so at −1 and +1 the further holes are on the host's atoms.", "Only the nearest neighbours are listed, so longer bonds may be left out.", "Every value leaves out spin–orbit coupling, which in r²SCAN narrows the host's gap by 0.03 eV (1%).", "The host was relaxed with its symmetry kept. On a coarser k-mesh that both codes took, VASP's gap with the supercell's PAW files differs from our DFT code's in HSE06 by −0.027 eV (−0.5%), and in DD-RSH-CAM by −0.045 eV (−0.7%). The conduction-band bottom is set by our DFT code's gap, so depths below it from VASP's cells would change by as much against VASP's own.", "DD-RSH-CAM's share of exact exchange comes from the electronic permittivity in r²SCAN, and wasn't made self-consistent. Fitted to the screening in the random-phase approximation on r²SCAN's bands, its inverse range is 1.51 Å⁻¹.", "The search can still miss a lower structure. In 91 settled defects of a random sample, twelve further random starting structures at each charge that they held lowered the least energy at some Fermi level by over 0.1 eV in 11, in r²SCAN's first supercell. The median of those falls was 0.4 eV (17% of the gap), and the largest 1.9 eV. Counting unstable charges too, 27 of 424 states fell by over 0.1 eV. This record's values include no such further random structures.", "To scale any error here, 0.1 eV is 1.8% of this crystal's gap in HSE06. The tests and other runs of ours that the methods' notes cite mostly used earlier builds of the programs."], "on r²SCAN": ["Aligned by the mean electrostatic potential, HSE06's valence-band top lies 0.73 eV below r²SCAN's, and its conduction-band bottom 0.41 eV above r²SCAN's, whose gap is 4.57 eV with the supercell's settings. Unless it is said below, a deep level stays put while those edges move, so its depth changes by that edge's shift.", "With r²SCAN, VASP also relaxed the states that are stable or nearly so in a larger supercell, of 192 atoms whose images lie 14.3 Å apart, and corrected them likewise. That changed their energies by +0.04 eV at +2, −0.01 eV at +1, −0.03 eV at 0, 0.00 eV at −1, +0.05 eV at −2 and +0.04 eV at −3. The results include those changes, while the structures and the relaxation that follows a capture are the first cell's. Any other charge takes the change of the nearest one that was repeated. Counting from the valence-band top, the first cell alone gave (+2/+1) at 0.64 eV; (+1/0) at 0.88 eV; (0/−1) at 1.03 eV; (−1/−3) at 1.59 eV. Not all of that is settled.", "The level (−1/−3) takes more than one electron at once (negative U), and there the charge −2 lies 0.22 eV higher.", "At a charge of −3, it has 5 O at 2.00 to 2.38 Å, where Hf had 7 O at 2.03 to 2.25 Å (of which 2 O are now 2.68 Å away), and lies 0.3 Å off the site. At a charge of −1, it has 5 O at 1.94 to 2.35 Å, where Hf had 7 O at 2.03 to 2.25 Å (of which 2 O are now 2.40 to 2.55 Å away), and lies 0.3 Å off the site, and one O atom has moved 0.9 Å off its site, and two O have formed a bond of 1.50 Å. At a charge of 0, with one unpaired electron and 63% of the atoms' spin on two O, it has 5 O at 1.90 to 2.31 Å, where Hf had 7 O at 2.03 to 2.25 Å (of which 2 O are now 2.54 to 2.60 Å away), and lies 0.4 Å off the site, and one O atom has moved 1.0 Å off its site, and two O have formed a bond of 1.42 Å. At a charge of +1, it has 6 O at 1.92 to 2.24 Å, where Hf had 7 O at 2.03 to 2.25 Å (of which 1 O is now 2.50 Å away), and lies 0.5 Å off the site, and one O atom has moved 1.4 Å off its site, and two O have formed a bond of 1.48 Å. At a charge of +2, with one unpaired electron and 71% of the atoms' spin on three O, it has 6 O at 1.91 to 2.14 Å, where Hf had 7 O at 2.03 to 2.25 Å (of which 1 O is now 2.50 Å away), and lies 0.7 Å off the site, and one O atom has moved 1.5 Å off its site, and two O have formed a bond of 1.37 Å.", "These energies put the crystal 19 meV per atom above its competing phases of other formulas, which is within the functional's error, so it is taken as level with them, which narrows the chemical potentials' range or fixes them.", "At a charge of −1 the defect can capture an electron from the conduction-band bottom, which frees 3.88 eV. The atoms then move, by 5.3 amu^½ Å in mass-weighted distance, and give 3.58 eV to phonons, so the emission peaks at 0.30 eV. Of that relaxation, 0.28 eV is the correction for the cell's size, mostly for the ions' polarisation beyond it. The motion and its forces are only those within the cell. The two states' parabolas cross 0.01 eV up, which is the classical barrier to capture without light. Any error in HSE06's gap passes into these energies. This capture is at the level (−1/−2), 1.83 eV above the valence-band top and 3.88 eV below the conduction-band bottom. That isn't among the levels above, since the state at a charge of −2 misses being stable by 0.22 eV where it comes nearest. In that state, with one unpaired electron and 68% of the atoms' spin on one O, it has 5 O at 2.03 to 2.27 Å, where Hf had 7 O at 2.03 to 2.25 Å (of which 2 O are now 2.58 to 2.63 Å away), and lies 0.3 Å off the site. With the atoms held, the captured electron's level lies near its band as the supercell's own run has that, which needn't be at the edge from which these energies count. So it may be mixed with that band's states, which would weaken the forces, and the phonons' energy, the Huang–Rhys factor and any emission's width aren't settled. By these energies so much of what the capture frees goes to phonons that it would hardly give light, so its peak is only for information. The electron is taken from its band's edge, though by this method it first traps itself in this crystal, by 0.38 eV, which would lower the zero-phonon line by as much. In our tests of an earlier version of this method in GaN, emission peaks were 0.15 to 0.9 eV too low, or 4 to 26% of its gap.", "At a charge of +2 the last hole lies on the host, is repelled by the defect, and is bound by less than the valence-band top moves from r²SCAN to HSE06, so that charge isn't counted. Whether a charge more positive than +1 is stable isn't known, since that turns on an energy that this method can't give.", "These numbers aren't settled, and are only for information. With the Fermi level at the valence-band top, the formation energy came out at 5.21 eV at a charge of +3 and 3.13 eV at +2. Counted from the valence-band top, the runs put the level (+2/+1) at 0.58 eV.", "O₂ is taken as no richer than at 1000 K and 1 bar, and all else is at 0 K. With the Fermi level less than 2.76 eV below the conduction-band bottom its energy is below zero, so it would form until it had pushed the Fermi level back.", "The charge 0 is stable by only 0.10 eV, which is within this method's error, so it may not be stable at all. HSE06 often makes so wide a gap too narrow, by a few tenths of an eV or, in the widest, by over 2 eV, so levels may lie further from one edge or both than is given, and one just inside the true gap may be missed. The edges' error also passes into the formation energies of charged states, and of those with a shallow or localised carrier.", "The chemical potentials rest on energies at 0 K in r²SCAN, by our DFT code, of the elements, the host and any competing phases, each relaxed within its symmetry and searched for lower magnetic states in small cells. Those phases were picked from lists of known and predicted crystals by earlier calculations and learned potentials' estimates, so one may have been missed. Unmeasured cells that seem to be only the host with a little of the guest weren't counted.", "The potentials depend on a compound of which our lists have no measured structure. If it isn't really so stable, the defect would usually cost less.", "Between the charges +2 and +1 this Li's Bader charge changes by only 0.01 e, so the carriers that make that difference probably lie mostly on the host's atoms.", "Between the charges +1 and 0 this Li's Bader charge changes by only 0.01 e, so the carriers that make that difference probably lie mostly on the host's atoms.", "Between the charges 0 and −1 this Li's Bader charge changes by only 0.01 e, so the carriers that make that difference probably lie mostly on the host's atoms.", "Between the charges −1 and −3 this Li's Bader charge changes by only 0.01 e, so the carriers that make that difference probably lie mostly on the host's atoms."], "on HSE06": ["Our DFT code then relaxed the perfect cell and eight of the defect's structures in HSE06, on the same lattice. The perfect cell's atoms moved by up to 0.02 Å, which gained 0.13 eV, and the defect's structures were given the same moves beforehand. The valence-band top and the gap of 5.74 eV are HSE06's by our DFT code for the crystal's own cell, whose atoms were relaxed likewise, but on a k-mesh and with its symmetry kept. That widened the gap by 0.03 eV.", "A charge of +2 isn't counted, since in r²SCAN the last carrier at +2 lies on the host, and is repelled by the defect.", "At each structure's end our DFT code searched for a lower electronic state, with the net spin free. The atoms were held in that search, so it can miss a state that is lower only once they have moved. For the states that count it found none more than 0.03 eV lower.", "At a charge of +3 the defect was also relaxed from the structure and spin that it has in DD-RSH-CAM, which gave the state that counts, whose gain on relaxing is from there.", "With r²SCAN, VASP also relaxed the states that are stable or nearly so in a larger supercell, of 192 atoms whose images lie 14.3 Å apart, and corrected them likewise. That changed their energies by +0.04 eV at +2, −0.01 eV at +1, −0.03 eV at 0, 0.00 eV at −1, +0.05 eV at −2 and +0.04 eV at −3. HSE06 wasn't run in that cell, and its energies at those charges are given the same changes. Any other charge takes the change of the nearest one that was repeated.", "As the Fermi level rises through the gap, the defect's charge seems to go from +2 to +1, then 0, then −1, then −3. (+2/+1) isn't settled, and came out 0.61 eV above the valence-band top and 5.13 eV below the conduction-band bottom. (+1/0) lies 1.04 eV above the valence-band top and 4.70 eV below the conduction-band bottom. (0/−1) lies 1.19 eV above the valence-band top and 4.55 eV below the conduction-band bottom. (−1/−3) lies 1.72 eV above the valence-band top and 4.01 eV below the conduction-band bottom. It takes more than one electron at once (negative U), and there the charge −2 lies 0.43 eV higher.", "Counting from the valence-band top, the study from r²SCAN's energies, in HSE06's gap of 5.71 eV on r²SCAN's structure, has (+2/+1) at 0.58 eV; (+1/0) at 0.87 eV; (0/−1) at 1.07 eV; (−1/−3) at 1.60 eV. Not all of that study's levels are settled.", "At a charge of −3, it has 5 O at 2.01 to 2.39 Å, where Hf had 7 O at 2.04 to 2.26 Å (of which 2 O are now 2.68 Å away), and lies 0.3 Å off the site. At a charge of −1, it has 5 O at 1.94 to 2.35 Å, where Hf had 7 O at 2.04 to 2.26 Å (of which 2 O are now 2.40 to 2.55 Å away), and lies 0.3 Å off the site, and one O atom has moved 1.0 Å off its site, and two O have formed a bond of 1.47 Å. At a charge of 0, with one unpaired electron and 89% of the atoms' spin on two O, it has 5 O at 1.86 to 2.30 Å, where Hf had 7 O at 2.04 to 2.26 Å (of which 2 O are now 2.58 to 2.65 Å away), and lies 0.5 Å off the site, and one O atom has moved 1.1 Å off its site, and two O have formed a bond of 1.31 Å. At a charge of +1, it has 6 O at 1.92 to 2.23 Å, where Hf had 7 O at 2.04 to 2.26 Å (of which 1 O is now 2.46 Å away), and lies 0.5 Å off the site, and one O atom has moved 1.4 Å off its site, and two O have formed a bond of 1.43 Å. At a charge of +2, with one unpaired electron and 91% of the atoms' spin on three O, it has 6 O at 1.88 to 2.22 Å, where Hf had 7 O at 2.04 to 2.26 Å (of which 1 O is now 2.55 Å away), and lies 0.8 Å off the site, and one O atom has moved 1.5 Å off its site, and two O have formed a bond of 1.30 Å.", "At a charge of +3 it can rearrange, but the best such structure that was found misses being stable by 0.67 eV where it comes nearest: it has 6 O at 1.86 to 2.37 Å, where Hf had 7 O at 2.04 to 2.26 Å (of which 1 O is now 2.62 Å away), and lies 0.7 Å off the site, and 2 O atoms have moved 1.3 to 1.5 Å off their sites, and two O have formed a bond of 1.29 Å.", "The defect's own relaxation in HSE06 gained 0.07 eV at +3, 0.24 eV at +2, 0.14 eV at +1, 0.31 eV at 0, 0.05 eV at −1, 0.04 eV at −2 and 0.01 eV at −3.", "The following capture's numbers are only for information, and aren't settled, since one of its two states isn't counted as stable. At a charge of −1 the defect can capture an electron from the conduction-band bottom, which frees 3.58 eV. The atoms then move, by 5.3 amu^½ Å in mass-weighted distance, and give 3.75 eV to phonons, which is more than that, so it gives off no light. Of that relaxation, 0.27 eV is the correction for the cell's size, mostly for the ions' polarisation beyond it. The motion and its forces are only those within the cell. By the forces that set off that motion, the phonons' mean energy is 33 meV, and so the Huang–Rhys factor is 114. The two states' parabolas cross 0.00 eV up, which is the classical barrier to capture without light. Any error in HSE06's gap passes into these energies. This capture is at the level (−1/−2), 2.15 eV above the valence-band top and 3.58 eV below the conduction-band bottom. That isn't among the levels above, since the state at a charge of −2 misses being stable by 0.43 eV where it comes nearest. In that state, with one unpaired electron and 82% of the atoms' spin on one O, it has 5 O at 2.05 to 2.29 Å, where Hf had 7 O at 2.04 to 2.26 Å (of which 2 O are now 2.56 to 2.65 Å away), and lies 0.3 Å off the site.", "The charge 0 is stable by only 0.07 eV, which is within this method's error, so it may not be stable at all. HSE06 often makes so wide a gap too narrow, by a few tenths of an eV or, in the widest, by over 2 eV, so levels may lie further from one edge or both than is given, and one just inside the true gap may be missed.", "The search can miss holes that are trapped on separate anions, and the hybrid was given a further start for them only where its notes say so, on one choice of atoms. So a state with several holes may lie lower than any here, by some tenths of an eV or more, which would move or add levels on the valence band's side."], "on DD-RSH-CAM": ["Our DFT code then relaxed the perfect cell and seven of the defect's structures in DD-RSH-CAM, on the same lattice. The perfect cell's atoms moved by up to 0.06 Å, which gained 0.25 eV, and the defect's structures were given the same moves beforehand. The valence-band top and the gap of 6.72 eV are DD-RSH-CAM's by our DFT code for the crystal's own cell, whose atoms were relaxed likewise, but on a k-mesh and with its symmetry kept. That widened the gap by 0.06 eV. DD-RSH-CAM's share of exact exchange falls from 100% at short range to 20% at long range, which is the inverse of the crystal's electronic permittivity, and is half way between at 0.3 Å. Where a band edge is made of d levels whose shell isn't full, DD-RSH-CAM's gap can be far too wide: by 1 to 3 eV in the monoxides from MnO to NiO (Liu et al., 2020, J. Phys.: Condens. Matter 32, 015502). In our tests it is 0.7 eV too wide in TiO₂, whose shell is empty, and in LiCoO₂, whose cobalt has no moment, it is 6.5 eV where HSE06 gives 4.2.", "A charge of +3 isn't counted, since its last carriers may belong to the host, and stay near the defect only in so small a cell. But it may be a real state of the defect.", "A charge of +2 isn't counted, since in r²SCAN the last carrier at +2 lies on the host, and is repelled by the defect.", "At each structure's end our DFT code searched for a lower electronic state, with the net spin free. The atoms were held in that search, so it can miss a state that is lower only once they have moved. At a charge of +3 the state that counts is that search's, with opposed moments and no net spin, and lies 1.34 eV below the state with no net spin from which the search began, which is part of its gain on relaxing.", "With r²SCAN, VASP also relaxed the states that are stable or nearly so in a larger supercell, of 192 atoms whose images lie 14.3 Å apart, and corrected them likewise. That changed their energies by +0.04 eV at +2, −0.01 eV at +1, −0.03 eV at 0, 0.00 eV at −1, +0.05 eV at −2 and +0.04 eV at −3. DD-RSH-CAM wasn't run in that cell, and its energies at those charges are given the same changes. Any other charge takes the change of the nearest one that was repeated.", "As the Fermi level rises through the gap, the defect's charge seems to go from +3 to +2, then +1, then 0, then −1, then −3. (+3/+2) isn't settled, and came out 0.14 eV above the valence-band top and 6.58 eV below the conduction-band bottom. (+2/+1) isn't settled, and came out 1.27 eV above the valence-band top and 5.45 eV below the conduction-band bottom. (+1/0) lies 1.58 eV above the valence-band top and 5.14 eV below the conduction-band bottom. (0/−1) lies 1.93 eV above the valence-band top and 4.79 eV below the conduction-band bottom. (−1/−3) lies 2.43 eV above the valence-band top and 4.29 eV below the conduction-band bottom. It takes more than one electron at once (negative U), and there the charge −2 lies 0.24 eV higher.", "Counting from the valence-band top, the study from r²SCAN's energies, in HSE06's gap of 5.7 eV, has (+2/+1) at 0.58 eV; (+1/0) at 0.87 eV; (0/−1) at 1.07 eV; (−1/−3) at 1.60 eV. That puts (+2/+1) 5.12 eV, (+1/0) 4.84 eV, (0/−1) 4.64 eV and (−1/−3) 4.10 eV below HSE06's conduction-band bottom. Not all of that study's levels are settled.", "At a charge of −3, it has 5 O at 2.02 to 2.41 Å, where Hf had 7 O at 2.04 to 2.29 Å (of which 2 O are now 2.68 to 2.72 Å away), and lies 0.3 Å off the site. At a charge of −1, it has 4 O at 1.94 to 2.23 Å, where Hf had 7 O at 2.04 to 2.29 Å (of which 3 O are now 2.40 to 2.61 Å away), and lies 0.3 Å off the site, and one O atom has moved 1.0 Å off its site, and two O have formed a bond of 1.44 Å. At a charge of 0, with one unpaired electron and 92% of the atoms' spin on two O, it has 4 O at 1.86 to 2.05 Å, where Hf had 7 O at 2.04 to 2.29 Å (of which 3 O are now 2.36 to 2.71 Å away), and lies 0.5 Å off the site, and one O atom has moved 1.2 Å off its site, and two O have formed a bond of 1.30 Å. At a charge of +1, it has 6 O at 1.92 to 2.25 Å, where Hf had 7 O at 2.04 to 2.29 Å (of which 1 O is now 2.45 Å away), and lies 0.5 Å off the site, and one O atom has moved 1.4 Å off its site, and two O have formed a bond of 1.41 Å. At a charge of +2, with one unpaired electron and 83% of the atoms' spin on two O, it has 6 O at 1.88 to 2.23 Å, where Hf had 7 O at 2.04 to 2.29 Å (of which 1 O is now 2.57 Å away), and lies 0.8 Å off the site, and one O atom has moved 1.5 Å off its site, and two O have formed a bond of 1.27 Å.", "The defect's own relaxation in DD-RSH-CAM gained 2.15 eV at +3, 0.42 eV at +2, 0.23 eV at +1, 0.42 eV at 0, 0.09 eV at −1, 0.08 eV at −2 and 0.03 eV at −3.", "The following capture's numbers are only for information, and aren't settled, since one of its two states isn't counted as stable. At a charge of −1 the defect can capture an electron from the conduction-band bottom, which frees 4.05 eV. Its luminescence isn't settled, since a carrier has a wide orbital, which in so small a cell gains too much by exchange with itself, so these numbers are only for information. The atoms then move, by 5.4 amu^½ Å in mass-weighted distance, and give 4.00 eV to phonons, so the emission peaks at 0.05 eV. Of that relaxation, 0.26 eV is the correction for the cell's size, mostly for the ions' polarisation beyond it. The motion and its forces are only those within the cell. By the forces that set off that motion, the phonons' mean energy is 27 meV, and so the Huang–Rhys factor is 150. That makes the band 0.77 eV wide at half its height in the cold, and 1.12 eV at 300 K. The two states' parabolas cross 0.00 eV up, which is the classical barrier to capture without light. Any error in DD-RSH-CAM's gap passes into these energies. This capture is at the level (−1/−2), 2.67 eV above the valence-band top and 4.05 eV below the conduction-band bottom. That isn't among the levels above, since the state at a charge of −2 misses being stable by 0.24 eV where it comes nearest. In that state, with one unpaired electron and 86% of the atoms' spin on one O, it has 5 O at 2.06 to 2.32 Å, where Hf had 7 O at 2.04 to 2.29 Å (of which 2 O are now 2.56 to 2.70 Å away), and lies 0.3 Å off the site.", "That near the valence-band top, and at so high a charge, (+3/+2) may not lie in the gap at all, given the error of the correction for the cell's size.", "The search can miss holes that are trapped on separate anions, and the hybrid was given a further start for them only where its notes say so, on one choice of atoms. So a state with several holes may lie lower than any here, by some tenths of an eV or more, which would move or add levels on the valence band's side."]}, "run_times": ["HSE06 single point, with a search for lower states, in our DFT code, 2 runs (96 atoms): 864 to 1,255 s each on 8 vCPUs (AMD EPYC, Intel Xeon).", "HSE06 relaxation, with a search for lower states, in our DFT code, 9 runs (96 atoms): 781 to 10,827 s each on 8 vCPUs (AMD EPYC, Intel Xeon).", "HSE06 band edges of the host in our DFT code (12 atoms): 17 s on 16 vCPUs (AMD EPYC).", "HSE06 relaxation of the host's own cell in our DFT code (12 atoms): 60 s on 8 vCPUs (Intel Xeon).", "HSE06 band edges of the host in our DFT code (12 atoms): 54 s on 8 vCPUs (Intel Xeon).", "DD-RSH-CAM single point, with a search for lower states, in our DFT code, 2 runs (96 atoms): 2,052 to 2,853 s each on 8 vCPUs (Intel Xeon).", "DD-RSH-CAM relaxation, with a search for lower states, in our DFT code, 8 runs (96 atoms): 1,497 to 16,927 s each on 8 vCPUs (AMD EPYC, Intel Xeon).", "DD-RSH-CAM band edges of the host in our DFT code (12 atoms): 31 s on 16 vCPUs (AMD EPYC).", "DD-RSH-CAM relaxation of the host's own cell in our DFT code (12 atoms): 119 s on 8 vCPUs (AMD EPYC).", "DD-RSH-CAM band edges of the host in our DFT code (12 atoms): 67 s on 8 vCPUs (AMD EPYC).", "HSE06 single point of a reference in our DFT code, 2 runs (1 to 2 atoms): 10 to 61 s each on 8 vCPUs (AMD EPYC).", "r²SCAN single point, with a search for lower states, in our DFT code, 6 runs (96 atoms): 81 to 241 s each on 8 vCPUs (AMD EPYC, Intel Xeon).", "r²SCAN single point of a reference in our DFT code, 2 runs (1 to 2 atoms): 3 to 7 s each on 8 vCPUs (AMD EPYC).", "G₀W₀ of the host in our DFT code (12 atoms): 27 s on 16 vCPUs (AMD EPYC).", "G₀W₀ of a doped supercell in our DFT code, 3 runs (96 atoms): 92 to 107 s each on 16 vCPUs (AMD EPYC, Intel Xeon)."]}